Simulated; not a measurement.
{"formula": "PbTe5O11", "space_group": "C2/c", "property": "refractive index and optical absorption", "method": {"name": "r²SCAN by independent particles, moved to HSE06's gap, without excitons, local fields, phonons or spin–orbit coupling", "program": "dft", "known_error": "In our tests on 54 crystals with direct gaps over 1.2 eV, it missed the refractive index measured below the gap by 3% on average, while Abbe numbers were about a quarter too high, and absorption near the edge was often only half the measured."}, "notes": ["If p, d or f levels of Pb and Te form a band edge, spin–orbit coupling mixes them, which can brighten a weak or forbidden transition, though not one that parity forbids, and can shrink the spread between polarisations.", "The onsets share the error of HSE06's gap. In our tests on 56 compounds of Tl, Pb or Bi, HSE06 without spin–orbit coupling missed the measured gap by 0.5 eV on average, and was usually too wide.", "Coordinates of k are in the reciprocal axes of the conventional cell.", "The remaining notes are on the crystal's structure and ground state.", "The gap in r²SCAN is typically 20 to 30% too narrow, by our tests.", "With spin–orbit coupling a gap in r²SCAN is usually too narrow, so it needn't be nearer the real one than the gap without."], "caution": "Some of these results are doubtful; see the notes after them.", "values": {"refractive_index_at_long_wavelengths": 2.13, "electronic_permittivity": 4.54, "refractive_index_at_589_nm": 2.2, "refractive_index_at_589_nm_by_polarisation": {"along b": 2.15, "at 21° from a": 2.18, "at 13° from c": 2.27}, "birefringence_at_long_wavelengths": 0.101, "birefringence_at_589_nm": 0.116, "abbe_number": 23, "onset_of_direct_absorption_at_1_per_μm_eV": 4.36, "onset_above_band_gap_eV": 0.0, "onset_of_direct_absorption_at_10_per_μm_eV": 4.69, "direct_absorption_at_589_nm_per_μm": 0, "efficiency_of_an_ideal_solar_cell_0.5_μm_thick_by_direct_absorption_percent": 0.0}, "structure": {"cell": {"a": 19.121, "b": 4.482, "c": 25.889, "beta": 97.9}, "sites": [["Pb", "8f", 0.2466, 0.1361, 0.1834], ["Te", "8f", 0.0752, 0.4194, 0.9553], ["Te", "8f", 0.0906, 0.0802, 0.5774], ["Te", "8f", 0.091, 0.2375, 0.3236], ["Te", "8f", 0.0918, 0.2549, 0.7147], ["Te", "8f", 0.2424, 0.344, 0.5595], ["O", "8f", 0.01, 0.3187, 0.5936], ["O", "8f", 0.0392, 0.2395, 0.4813], ["O", "8f", 0.0835, 0.1319, 0.2432], ["O", "8f", 0.0899, 0.3681, 0.7955], ["O", "8f", 0.1103, 0.0029, 0.1506], ["O", "8f", 0.1161, 0.4341, 0.3973], ["O", "8f", 0.1435, 0.4461, 0.5797], ["O", "8f", 0.1878, 0.1787, 0.3289], ["O", "8f", 0.1898, 0.3028, 0.7262], ["O", "8f", 0.1922, 0.372, 0.4895], ["O", "8f", 0.2131, 0.0359, 0.0783]], "relaxed_in": "r²SCAN", "starting_structure": "a calculated one from the Materials Project"}, "ground_state": {"method": "r²SCAN", "program": "dft", "energy_above_hull_meV_per_atom": 1, "magnetic_order": "none"}, "notes_on_the_results": {"notes": ["Every transition is moved up by 0.75 eV, which makes the least direct gap 4.36 eV, as in HSE06. That is also its band gap.", "The transition across r²SCAN's least direct gap, at the zone-boundary point k = (0.5, 0.5, 0), is weak: its Kane energy 2|p|²/m is 0.62 eV, as a mean over polarisations. The first transition at that point whose mean Kane energy is 1 eV or more lies 0.44 eV higher.", "Some polarisation reaches 1 per μm at 4.36 eV, and at 4.52 eV all of them do, a spread of 0.15 eV. The first polarisation lies nearly perpendicular to the ab plane and the last along b, 90° apart.", "Up to 11 eV, the mean ε₂, smoothed by 0.1 eV, has a peak of 6.5 at 6.7 eV.", "Spin–orbit coupling, which is left out, narrows the least direct gap by 0.15 eV, and may move the onsets by as much.", "The remaining notes are on the crystal's structure and ground state.", "The ground state's band edges weren't searched for again with spin–orbit coupling, so its gap with that may be too wide."]}, "run_times": {"this_property": ["HSE06 single point with band energies (68 atoms, 12 k-points, bands at 3 k-points): 2.6 min on 32 vCPUs (Intel Xeon).", "r²SCAN single point with independent-particle optics (68 atoms, 20 k-points, 543 bands, k·p interpolation between the k-points): 5.3 min on 16 vCPUs (Intel Xeon).", "r²SCAN single point with independent-particle optics (68 atoms, 20 k-points, 1 k-point for the optics, 123 empty bands): 63 s on 16 vCPUs (AMD EPYC).", "Together these used 3.1 vCPU-hours."]}}